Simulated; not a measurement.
{"formula": "CeVO3", "space_group": "P2_1/c", "property": "a calculation that gave no result", "of": {"calculation": "the phonons' Boltzmann equation", "settings": {"functional": "r2SCAN+U", "temperature": 300, "grain": 100}}, "method": {"name": "the phonons' Boltzmann equation, for the crystal as relaxed in r²SCAN+U (U = 1 eV on Ce and 1 eV on V)", "program": "dft"}, "notes": ["The remaining notes are on the crystal's structure and ground state.", "In our tests on oxides, the gap in r²SCAN with a U missed measured ones by 0.5 eV on average, and was about as often too wide as too narrow.", "r²SCAN+U can choose the wrong magnetic order, or give one to a crystal that really has none.", "With a U, an order of the d orbitals can distort a crystal far more than it really does."], "caution": "The crystal's structure or ground state is in some doubt; see the notes after the results.", "structure": {"cell": {"a": 7.709, "b": 5.515, "c": 5.655, "beta": 90.19}, "sites": [["Ce", "4e", 0.2501, 0.0102, 0.459], ["V", "2a", 0, 0, 0], ["V", "2b", 0.5, 0, 0], ["O", "4e", 0.0419, 0.2108, 0.7023], ["O", "4e", 0.25, 0.5784, 0.5181], ["O", "4e", 0.4574, 0.2016, 0.7134]], "relaxed_in": "r²SCAN+U (U = 1 eV on Ce and 1 eV on V)", "starting_structure": "a measured one from the Crystallography Open Database"}, "ground_state": {"method": "r²SCAN+U", "program": "dft", "energy_above_hull_meV_per_atom": 0, "magnetic_order": "ferrimagnetic", "kind_of_order_is_decided_in_this_method": false}, "notes_on_the_results": {"notes": ["The conductivity isn't settled, since in 1 of the first 2 pairs of displaced supercells the electrons settled with other magnetic moments than the crystal's at rest.", "The remaining notes are on the crystal's structure and ground state.", "The crystal's structure is within 0.1 Å of space group Pnma.", "The crystal's relaxation began in space group Pnma with 20 atoms in the primitive cell, and didn't keep that symmetry.", "One compound that might be among its lowest competing phases, Ce₁₆O₂₇ (from the Materials Project, space group P1, with 86 atoms in its primitive cell), went uncalculated, so the energy above the hull may be too low.", "Learned potentials relaxed some other structures of this formula and put them higher, and DFT didn't calculate them, so one may still be lower.", "The magnetic order is undecided, since the lowest states are too close to rank with confidence.", "The gap depends on the order: in r²SCAN+U and on the same k-points, another state, with opposed spins and no net moment, has a gap that is 0.10 eV wider."]}, "run_times": {"this_calculation": ["Drawing of randomly displaced supercells: 2 s on 4 vCPUs (AMD EPYC).", "r²SCAN+U single point, with its SCF unconverged, 2 runs (100 atoms, 2×2×2 k-mesh, spin-polarised): 24 to 25 min each on 16 vCPUs (AMD EPYC).", "r²SCAN+U single point, 2 runs (100 atoms, 2×2×2 k-mesh, spin-polarised): 90 min to 3.1 h each on 32 vCPUs.", "r²SCAN+U single point, 2 runs (60 atoms, 2×2×2 k-mesh, spin-polarised): 23 to 50 min each on 16 vCPUs (AMD EPYC).", "Together these used 181 vCPU-hours."]}}